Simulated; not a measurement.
{"formula": "CoRhAs6", "space_group": "C2/m", "property": "electric field gradients and quadrupole couplings", "method": {"name": "r²SCAN", "program": "dft", "known_error": "In our tests on 74 crystals, 83 quadrupole couplings of various elements lay typically 10% from the measured ones, and within 25% four times in five, though small ones can be far off."}, "notes": ["The gradients are for atoms at rest. Vzz is the tensor's principal value of largest size. A coupling is the size of eQVzz/h, for the isotope's tabulated quadrupole moment Q (Stone, IAEA, INDC(NDS)-0833, 2021). A site's number counts its element's sites in the structure's order.", "The remaining notes are on the crystal's structure and ground state.", "r²SCAN puts the magnetic metals Cr, Fe and Co too low in energy beside many of their compounds, so one that has been made can seem unstable, most of all where that element is among its competing phases."], "caution": "Some of these results are doubtful; see the notes after them.", "values": {"sites": {"Co": {"Vzz_1e21_V_per_m2": -2.31, "asymmetry": 0.42, "isotope": "59Co", "quadrupole_coupling_size_MHz": 23.5, "highest_NQR_line_MHz": 4.94}, "Rh": {"Vzz_1e21_V_per_m2": -2.43, "asymmetry": 0.47}, "As1": {"Vzz_1e21_V_per_m2": -14.5, "asymmetry": 0.78, "Vzz_axis": "along b", "isotope": "75As", "quadrupole_coupling_size_MHz": 109, "highest_NQR_line_MHz": 59.6}, "As2": {"Vzz_1e21_V_per_m2": -13.3, "asymmetry": 0.52, "Vzz_axis": "along b", "isotope": "75As", "quadrupole_coupling_size_MHz": 100, "highest_NQR_line_MHz": 52.3}, "As3": {"Vzz_1e21_V_per_m2": -14.0, "asymmetry": 0.67, "Vzz_axis": "at 32° to its shortest bond (to Co)", "isotope": "75As", "quadrupole_coupling_size_MHz": 105, "highest_NQR_line_MHz": 56.5}, "As4": {"Vzz_1e21_V_per_m2": -14.0, "asymmetry": 0.66, "Vzz_axis": "along c", "isotope": "75As", "quadrupole_coupling_size_MHz": 105, "highest_NQR_line_MHz": 56.2}}}, "structure": {"cell": {"a": 11.756, "b": 8.355, "c": 8.354, "beta": 134.68}, "sites": [["Co", "4e", 0.25, 0.25, 0], ["Rh", "4f", 0.25, 0.25, 0.5], ["As", "4i", 0.145, 0, 0.2943], ["As", "4i", 0.1507, 0, 0.9913], ["As", "8j", 0.0073, 0.3452, 0.6554], ["As", "8j", 0.1547, 0.3519, 0.1484]], "relaxed_in": "r²SCAN", "starting_structure": "a calculated one from the Alexandria database"}, "ground_state": {"method": "r²SCAN", "program": "dft", "energy_above_hull_meV_per_atom": 9, "magnetic_order": "none"}, "notes_on_the_results": {"notes": ["By Löwdin's projections, As1's p orbital along the axis of Vzz holds 1.25 electrons, and the two across it 1.04 each on average; As3's p orbital along the axis of Vzz holds 1.26 electrons, and the two across it 1.05 each on average; As4's p orbital along the axis of Vzz holds 1.26 electrons, and the two across it 1.05 each on average. These counts move charge from anions to cations, so they compare only between sites with like neighbours, and to about 0.03 electron. In our tests such counts followed large changes of a gradient, but not always those of about 10%.", "At Co and Rh, a coarser mesh of k-points may change the gradient by up to a quarter, or by 0.04 × 10²¹ V/m² where it is small.", "The remaining notes are on the crystal's structure and ground state.", "The ground state's bands, in r²SCAN, touch or overlap only slightly, and that functional can close a real gap."]}, "run_times": {"this_property": ["r²SCAN single point with electric field gradients, 2 runs (16 atoms): 49 s (9×9×9 k-mesh) and 54 s (288 k-points) on 16 vCPUs (AMD EPYC).", "r²SCAN single point (16 atoms, 288 k-points): 59 s on 16 vCPUs (AMD EPYC).", "Together these used 43 vCPU-minutes."]}}